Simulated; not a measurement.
{"formula": "BeSe", "space_group": "F-43m", "property": "surface energy and band edges", "of": {"face": "(2 1 1)", "terminations": ["half a plane of BeSe, with BeSe at 1.05 Å beneath it as cut", "half a plane of BeSe, with BeSe at 1.05 Å beneath it as cut"]}, "method": {"name": "r²SCAN on a slab, with HSE06 for the band edges that are marked so", "program": "dft", "known_error": "In our tests on ten faces, ionisation energies were on average 0.4 eV off in HSE06 and 0.8 in r²SCAN, and up to 1.1 and 1.7 too low (MgO), and seven faces' affinities 0.3 and 0.4 eV off on average, and up to 0.9 and 1.2; the surface energy is untested."}, "notes": ["The band edges are the crystal's own, and leave out the face's states in the gap, which either side may hold.", "The cut leaves half of one plane on each side, and a face that ends in a whole plane can have very different values.", "The cut breaks 12.3 Be–Se (2.24 Å) bonds per nm², for the two new faces together.", "The slab's two sides end in the same planes, but their atoms may lie differently, so its energy and stress are their means, and any pair of numbers has one for each.", "The slab is bare and stoichiometric. A learned potential (PET-OMat) chose its cut and starting positions, from which r²SCAN relaxed it, with its middle held. A reconstruction may have been missed.", "The remaining notes are on the crystal's structure and ground state.", "The gap in r²SCAN is typically 20 to 30% too narrow, by our tests."], "caution": "Some of these results are doubtful; see the notes after them.", "structure": {"cell": {"a": 5.163}, "sites": [["Be", "4a", 0, 0, 0], ["Se", "4c", 0.25, 0.25, 0.25]], "relaxed_in": "r²SCAN", "starting_structure": "a calculated one from the Materials Project", "slab": {"atoms": 80, "thickness_A": 21.1, "surface_cell": {"a": 7.3, "b": 8.94, "gamma": 90.0}}}, "values": {"mean_surface_energy_J_per_m2": 0.89, "ionisation_energy_eV": [5.89, 6.83], "electron_affinity_eV": [2.76, 3.7], "ionisation_energy_hse06_eV": [6.17, 7.13], "electron_affinity_hse06_eV": [2.67, 3.64], "filled_surface_states_above_valence_top_eV": 1.16, "empty_surface_states_below_conduction_bottom_eV": 0.53, "mean_tensile_surface_stress_averaged_over_directions_N_per_m": 0.0, "outer_atoms_move_out_from_slab_middle_A": [{"Be": -0.81, "Se": 0.16}, {"Be": -0.52, "Se": 0.1}]}, "ground_state": {"method": "r²SCAN", "program": "dft", "energy_above_hull_meV_per_atom": 0, "magnetic_order": "none"}, "notes_on_the_results": {"notes": ["Relaxing moves Be atoms by up to 1.0 Å, so the values are of a face that has rearranged, and may no longer end as it was cut."]}, "run_times": {"this_property": ["The learned potential PET-OMat, screening and relaxations of candidate slabs, 3 runs (at most 128 atoms): from 46 s (1 face) to 77 s (7 faces) on 16 vCPUs (AMD EPYC), summing to 3.0 min.", "r²SCAN relaxation in a fixed cell, 4 runs (cell with vacuum): from 12 s (18 atoms, 20 k-points, 3 steps) to 3.5 min (80 atoms, 6 k-points, 5 steps) on 16 vCPUs (AMD EPYC), summing to 6.9 min.", "r²SCAN single point, 6 runs: from 4 s (2 atoms, 336 k-points) to 27 s (24 atoms, 24 k-points, cell with vacuum) on 4 vCPUs (AMD EPYC), summing to 72 s.", "r²SCAN single point, 7 runs: from 17 s (2 atoms, 5,775 k-points) to 2.5 min (80 atoms, 9 k-points, cell with vacuum) on 16 vCPUs (AMD EPYC), summing to 8.7 min.", "r²SCAN single point with band energies, 2 runs (cell with vacuum): 19 s (24 atoms, 24 k-points, bands at 33 k-points) and 4.2 min (80 atoms, 9 k-points, bands at 20 k-points) on 16 vCPUs (AMD EPYC).", "r²SCAN single point with band energies, 2 runs (2 atoms, bands at 1 k-point): 2 s (5×5×5 k-mesh) and 2 s (6×6×6 k-mesh) on 4 vCPUs (AMD EPYC).", "HSE06 single point with band energies (2 atoms, 5×5×5 k-mesh, bands at 2 k-points): 4 s on 16 vCPUs (AMD EPYC).", "HSE06 single point, 2 runs (cell with vacuum): 34 s (18 atoms, 12 k-points) and 5.4 min (60 atoms, 4 k-points) on 16 vCPUs (AMD EPYC).", "Together these used 7.8 vCPU-hours.", "These runs were for 3 cuts of its faces together."]}}